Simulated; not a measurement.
{"formula": "MnAl10", "space_group": "Fd-3m", "property": "electric field gradients and quadrupole couplings", "method": {"name": "r²SCAN", "program": "dft", "known_error": "In our tests on 74 crystals, none a known magnet or with a U, 83 quadrupole couplings lay typically 10% from the measured ones, but small ones can be far off, and in four salts with nearly degenerate d orbitals Fe's Mössbauer splittings were mostly 1.6 to 3 times too large."}, "notes": ["The gradients are those of the magnetic state, whose order, uneven filling of the orbitals or slight distortion can give a site a gradient or an asymmetry that the structure's symmetry forbids. An NQR line leaves out the hyperfine field of that order, which would split it.", "The remaining notes are on the crystal's structure and ground state.", "r²SCAN can give a metal moments that are too large, or that the real one lacks, and can choose the wrong order."], "caution": "Some of these results are doubtful; see the notes after them.", "structure": {"origin_choice": 2, "cell": {"a": 14.267}, "sites": [["Mn", "16c", 0, 0, 0], ["Al", "16d", 0.5, 0.5, 0.5], ["Al", "48f", 0.2628, 0.125, 0.125], ["Al", "96g", 0.0594, 0.0594, 0.8237]], "relaxed_in": "r²SCAN", "starting_structure": "a guess, made by putting other elements into another crystal's structure, and relaxing or resizing it with learned potentials"}, "values": {"sites": null}, "ground_state": {"method": "r²SCAN", "program": "dft", "energy_above_hull_meV_per_atom": 59, "magnetic_order": "ferromagnetic"}, "notes_on_the_results": {"notes": ["The gradients are for atoms at rest. Vzz is the tensor's principal value of largest size, in 10²¹ V/m², and η its asymmetry. C_Q is the size of eQVzz/h, for ²⁷Al, which has spin 5/2 and Q = +146.6 mb (Stone, IAEA, INDC(NDS)-0833, 2021). A site's number counts its element's sites in the structure's order. None is given as a value, since a gradient at Al didn't settle.", "The gradient at Al1 didn't settle, since its Vzz of about +0.31 changes by 0.10 on a coarser mesh of k-points.", "At Al2, Vzz = −2.85 along ⟨110⟩ (towards a neighbouring Mn) and η = 0.14, so ²⁷Al has C_Q = 10.1 MHz and its highest NQR line at 3.02 MHz.", "At Al3, Vzz = −1.16 along ⟨111⟩ and η = 0.93, so ²⁷Al has C_Q = 4.12 MHz and its highest NQR line at 1.10 MHz.", "By Löwdin's projections, Al2's p orbital along the axis of Vzz holds 0.84 electrons, and the two across it 0.68 each on average; Al3's p orbital along the axis of Vzz holds 0.72 electrons, and the two across it 0.70 each on average. These counts move charge from anions to cations, so they compare only between sites with like neighbours, and to about 0.03 electron. In our tests an imbalance of under 0.2 electron followed the gradient poorly.", "Vzz at other sites: Mn −1.77.", "At another element's site that isn't called unsure, a coarser mesh of k-points may change the gradient by up to a quarter, or by 0.04 × 10²¹ V/m² where it is small."]}, "run_times": {"this_property": ["r²SCAN single point with electric field gradients, 2 runs (44 atoms, spin-polarised): 28 s (5×5×5 k-mesh) and 28 s (4×4×4 k-mesh) on 16 vCPUs (AMD EPYC).", "r²SCAN single point (44 atoms, 5×5×5 k-mesh, spin-polarised): 43 s on 16 vCPUs (AMD EPYC).", "Together these used 26 vCPU-minutes."]}}